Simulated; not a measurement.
{"formula": "C17H19ClN2O3", "space_group": "C2", "property": "spin–orbit splittings at the band edges", "method": {"name": "r²SCAN with spin–orbit coupling", "program": "dft", "known_error": "In our tests on 11 semiconductors with no atom heavier than tellurium, r²SCAN's split-off energies were typically 5% under the measured ones (in Carrier and Wei, arXiv:cond-mat/0403409), while its gaps are usually too narrow, and its spin splittings have had only one test against measurement (Sakano et al., arXiv:1205.3005)."}, "notes": ["The bands, and so the gap, were made self-consistent with spin–orbit coupling, with no atom moved.", "Coordinates of k are in the reciprocal axes of the conventional cell.", "The remaining notes are on the crystal's structure and ground state.", "In a crystal of molecules, the gap in r²SCAN+rVV10 was typically 35 to 45% narrower than by G₀W₀ in our tests."], "structure": {"cell": {"a": 14.925, "b": 9.379, "c": 5.316, "beta": 91.89}, "sites": [["C", "2a", 0, 0, 0], ["C", "4c", 0.0269, 0.7755, 0.9], ["C", "4c", 0.0981, 0.9658, 0.6433], ["C", "4c", 0.1061, 0.112, 0.5997], ["C", "4c", 0.1433, 0.8691, 0.4955], ["C", "4c", 0.1596, 0.16, 0.4109], ["C", "4c", 0.189, 0.5251, 0.0563], ["C", "4c", 0.1981, 0.9174, 0.3064], ["C", "4c", 0.2072, 0.0637, 0.265], ["H", "2a", 0, 0.1156, 0], ["H", "4c", 0.0047, 0.3813, 0.1482], ["H", "4c", 0.0509, 0.6869, 0.7922], ["H", "4c", 0.0712, 0.1896, 0.711], ["H", "4c", 0.1373, 0.7554, 0.5258], ["H", "4c", 0.1496, 0.5901, 0.1809], ["H", "4c", 0.1441, 0.4614, 0.9347], ["H", "4c", 0.1646, 0.2732, 0.3744], ["H", "4c", 0.2329, 0.8401, 0.1943], ["H", "4c", 0.2333, 0.4552, 0.1681], ["O", "2a", 0, 0.3194, 0], ["O", "4c", 0.2402, 0.6217, 0.9104], ["N", "4c", 0.0433, 0.9162, 0.8396], ["Cl", "2b", 0, 0.4903, 0.5]], "relaxed_in": "r²SCAN+rVV10", "starting_structure": "a measured one from the Crystallography Open Database"}, "values": {"r²SCAN_gap_without_the_coupling_eV": 3.09, "r²SCAN_gap_with_the_coupling_eV": 3.09, "valence_top_at": "near k = (0.11, 0, −0.18)", "conduction_bottom_at": "zone-boundary point k = (1, 0, −0.5)", "valence_spin_splitting_meV": 0, "conduction_spin_splitting_meV": 0, "conduction_spin_splitting_coefficient_α_eV_Å": "under 0.05"}, "ground_state": {"method": "r²SCAN+rVV10", "program": "dft", "energy_above_hull_meV_per_atom": 210, "magnetic_order": "none"}, "notes_on_the_results": {"notes": ["Without the coupling, neither edge is a threefold level that lies clear of the other bands, so no split-off energy is given.", "Spins at the valence edge: the band's two branches lie within 1 meV of each other. The edge is a valley away from the k-points at which time reversal makes them meet, so it has no linear coefficient.", "Spins at the conduction edge: the band's two branches lie within 1 meV of each other. Near the zone-boundary point k = (1, 0, −0.5) they have no splitting that is linear in k, or one with a coefficient under 0.05 eV Å.", "The remaining notes are on the crystal's structure and ground state.", "Its volume ends 7% smaller than in the measured structure from which it began. The calculation leaves out thermal and zero-point expansion."]}, "run_times": {"this_property": ["r²SCAN single point (42 atoms, 30 k-points): 15 s on 4 vCPUs (Intel Xeon).", "r²SCAN single point (42 atoms, 96 k-points): 9 s on 16 vCPUs (AMD EPYC).", "r²SCAN single point with band energies, 2 runs (42 atoms, 30 k-points): 10 s (bands at 63 k-points) and 15 s (bands at 30 k-points) on 16 vCPUs.", "r²SCAN+SOC single point with band energies (42 atoms, 30 k-points, with a search for the band edges over many further k-points): 3.0 min on 16 vCPUs (Intel Xeon).", "Together these used 58 vCPU-minutes."]}}